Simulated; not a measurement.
{"formula": "BaPt2Sn2", "space_group": "P2_1/m", "property": "surface energy and work function", "of": {"face": "(0 0 1)", "terminations": ["half a plane of Ba, with Pt at 1.34 Å beneath it as cut", "half a plane of Ba, with Sn at 1.40 Å beneath it as cut"]}, "method": {"name": "r²SCAN on a slab", "program": "dft", "known_error": "In our r²SCAN tests, work functions were 0.2 eV too low on average and up to 0.7 (37 faces of 16 crystals), and five elements' mean surface energies within 21% of measurement; compounds' are untested."}, "notes": ["The surface stress is rough: in our test on one face of a metal, it went from 0.8 to 1.9 N/m with the mesh and the thickness.", "The cut leaves half of one plane on each side, and a face that ends in a whole plane can have very different values.", "The cut breaks 17.3 Ba–Pt (3.20 to 3.88 Å), 17.3 Ba–Sn (3.56 to 3.76 Å) and 4.3 Pt–Sn (2.74 Å) bonds per nm², for the two new faces together.", "The slab's two sides differ, so its energy and stress are their means, and any pair of numbers is in the order of the terminations.", "The slab is bare and stoichiometric. A learned potential (PET-OMat) chose its cut and starting positions, from which r²SCAN relaxed it, with its middle held. A reconstruction may have been missed, and no other thickness was tried.", "The values leave out spin–orbit coupling."], "values": {"mean_surface_energy_J_per_m2": 0.84, "work_function_eV": [1.94, 1.93], "mean_tensile_surface_stress_averaged_over_directions_N_per_m": 0.2, "outer_atoms_move_out_from_slab_middle_A": [{"Ba": -0.18}, {"Ba": -0.2}]}, "structure": {"cell": {"a": 4.856, "b": 4.75, "c": 10.528, "beta": 92.37}, "sites": [["Ba", "2e", 0.2362, 0.25, 0.2469], ["Pt", "2e", 0.266, 0.25, 0.6259], ["Pt", "2e", 0.8168, 0.25, 0.0048], ["Sn", "2e", 0.3024, 0.25, 0.8866], ["Sn", "2e", 0.7549, 0.25, 0.5009]], "relaxed_in": "r²SCAN", "starting_structure": "a calculated one from the Open Quantum Materials Database", "slab": {"atoms": 40, "thickness_A": 21.0, "surface_cell": {"a": 6.79, "b": 6.79, "gamma": 88.7}}}, "ground_state": {"method": "r²SCAN", "program": "dft", "energy_above_hull_meV_per_atom": 0, "magnetic_order": "none"}, "notes_on_the_results": {"notes": ["Another cut of this face gives 1.01 J/m², as the mean of its two sides."]}, "run_times": {"this_property": ["The learned potential PET-OMat, first guess at the structure, which DFT may not use (10 atoms): 12 s on 4 vCPUs (AMD EPYC).", "The learned potential PET-OMat, screening and relaxations of candidate slabs, 3 runs (at most 112 atoms): from 28 s (1 face) to 6.5 min (15 faces) on 16 vCPUs (AMD EPYC), summing to 7.9 min.", "r²SCAN relaxation in a fixed cell, 5 runs (cell with vacuum): from 37 s (30 atoms, 32 k-points, 5 steps) to 74 s (30 atoms, 32 k-points, 9 steps) on 16 vCPUs (AMD EPYC), summing to 4.3 min.", "r²SCAN single point, 9 runs: from 17 s (10 atoms, 1,008 k-points) to 92 s (40 atoms, 64 k-points, cell with vacuum) on 16 vCPUs, summing to 6.7 min.", "Together these used 5.0 vCPU-hours.", "These runs were for 5 cuts of its faces together."]}}